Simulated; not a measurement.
{"formula": "Tb4Zn5Ge6", "space_group": "Cmc2_1", "property": "plasma frequency and Fermi velocity", "method": {"name": "r²SCAN", "program": "Our DFT code and BoltzTraP2 26.3.1", "known_error": "In our tests on 28 metals, its plasma frequencies missed the measured ones by 13% in the median and were mostly too high, most of all in the magnets Fe and FeSn, at 1.7 and 2.6 times the measured."}, "notes": ["BoltzTraP2 interpolated the bands from 1176 irreducible k-points. The sums over the Fermi surface are at 300 K, without spin–orbit coupling. The plasma frequency is Drude's, unscreened. All electrons are taken to have one mean free path λ, which isn't calculated. Correlations that make electrons heavier are left out.", "The remaining notes are on the crystal's structure and ground state.", "Tb is calculated as trivalent, with its 4f electrons held in the core, so their moment and levels are left out. Its PAW file is pslibrary's, regenerated with an added f projector that was set by agreement with VASP."], "structure": {"cell": {"a": 4.235, "b": 18.349, "c": 15.698}, "sites": [["Tb", "4a", 0, 0.0319, 0], ["Tb", "4a", 0, 0.0365, 0.2717], ["Tb", "4a", 0, 0.1741, 0.4541], ["Tb", "4a", 0, 0.1794, 0.8124], ["Zn", "4a", 0, 0.1472, 0.1385], ["Zn", "4a", 0, 0.2901, 0.1427], ["Zn", "4a", 0, 0.3457, 0.4941], ["Zn", "4a", 0, 0.4282, 0.2146], ["Zn", "4a", 0, 0.4302, 0.055], ["Ge", "4a", 0, 0.1175, 0.635], ["Ge", "4a", 0, 0.2132, 0.2752], ["Ge", "4a", 0, 0.2219, 1.0002], ["Ge", "4a", 0, 0.4305, 0.8987], ["Ge", "4a", 0, 0.4341, 0.3691], ["Ge", "4a", 0, 0.4398, 0.6336]], "relaxed_in": "r²SCAN", "starting_structure": "a calculated one from the Materials Project"}, "values": {"plasma_frequency_eV": 1.52, "rms_fermi_velocity_1e5_m_per_s": 2.78, "resistivity_times_mean_free_path_1e-16_ohm_m2": 64.2, "lowest_plasma_frequency_eV": 1.13, "highest_plasma_frequency_eV": 1.71, "resistivity_times_mean_free_path_along_best_axis_1e-16_ohm_m2": 49.8, "resistivity_times_mean_free_path_along_worst_axis_1e-16_ohm_m2": 113}, "ground_state": {"method": "r²SCAN", "program": "our DFT code", "energy_above_hull_meV_per_atom": 97, "magnetic_order_without_4f_moments": "none"}, "notes_on_the_results": {"notes": ["The plasma frequency is 1.71 eV along a, 1.65 along c and 1.13 along b, with a root mean square of 1.52. On their own k-mesh, these sums have 0.23 states per eV and atom at the Fermi level.", "The resistivity times λ is 49.8 × 10⁻¹⁶ Ω m² along a, 56.3 along c and 113 along b, with a harmonic mean of 64.2.", "The remaining notes are on the crystal's structure and ground state.", "The crystal lies 97 meV per atom above another structure of this formula, one from Alexandria in space group Cmc2_1 too but with its atoms arranged differently."]}, "run_times": {"this_property": ["Our DFT code, r²SCAN single point with band energies, 10 runs (30 atoms, 96 k-points): from 80 s (bands at 195 k-points) to 11 min (bands at 588 k-points) on 16 vCPUs, summing to 61 min.", "BoltzTraP2, band interpolation and Boltzmann transport, 5 runs (30 atoms, 9 bands): from 2 s (44 irreducible k-points) to 15 s (1,176 irreducible k-points) on 4 vCPUs (AMD EPYC), summing to 27 s.", "Together these used 16 vCPU-hours."]}}